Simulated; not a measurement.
{"formula": "La3Co7B2", "space_group": "C2/m", "property": "orbital make-up of the electronic states", "method": {"name": "r²SCAN, with Löwdin's projections of the states", "program": "our DFT code", "known_error": "In our tests on 61 crystals, our DFT code and VASP agreed within 0.05 eV on a centre and 1 point on a share nine times in ten, but another choice of orbitals often changes a share by 10 to 60% of itself, and typically moves a centre by 0.1 eV, or by 0.3 for an early metal's d and 0.7 for a metal's p."}, "notes": ["Our DFT code projects the states on free atoms' orbitals, made orthogonal by Löwdin's method, and our own script averages over energy, so counts and shares are approximate.", "A shell's centre is the mean energy of the middle 80% of its filled states, over all its element's atoms, and its marks are the means around their 10% and 90% points. Its count includes its share of the bonds, so a formally empty shell has one too.", "Energies are from the Fermi level, and states are counted down to −12 eV, or −17 for La 5d and B 2p. A shell may have gaps between its marks, so its centre is a mean and needn't be a level. Weight in a distant band can pull a mark far out, and the centre too.", "Densities of states are of both spins, and are converged to about 5%, except beside narrow peaks and in dips. Those at the Fermi level are averaged over about 0.1 eV, so beside a steep edge they take in its tail.", "The rest of the states lies in shells that aren't named, such as most elements' outer s, or in no orbital, as between the atoms. Most metals' empty p shells aren't projected on, so their neighbours' counts and shares take in part of that weight.", "The d shell of La is wide enough to take in part of the neighbours' states, so its weight in the filled states and at the Fermi level can be too high.", "The f shell of La is empty in the free atom, so its count is mixed in from other states, and its weight in the filled states and at the Fermi level depends much on the projection.", "The remaining notes are on the crystal's structure and ground state.", "r²SCAN puts the magnetic metals Cr, Fe and Co too low in energy beside many of their compounds, so one that has been made can seem unstable, most of all where that element is among its competing phases.", "r²SCAN can give a metal moments that are too large, or that the real one lacks, and can choose the wrong order."], "structure": {"cell": {"a": 9.286, "b": 5.143, "c": 7.898, "beta": 115.72}, "sites": [["La", "2a", 0, 0, 0], ["La", "4i", 0.1412, 0, 0.4364], ["Co", "2d", 0, 0.5, 0.5], ["Co", "4i", 0.4375, 0, 0.8089], ["Co", "8j", 0.1771, 0.2591, 0.8007], ["B", "4i", 0.3299, 0, 0.9897]], "relaxed_in": "r²SCAN", "starting_structure": "a guess, made by putting other elements into a known structure and scaling its cell"}, "values": {"filled_shells": {"La 5d": {"electrons_per_atom": 2.6, "centre_eV": -2.44, "lower_mark_eV": -6.3, "upper_mark_eV": -0.6}, "La 4f": {"electrons_per_atom": 0.3, "centre_eV": -1.55, "lower_mark_eV": -3.6, "upper_mark_eV": -0.3}, "Co 3d": {"electrons_per_atom": 7.8, "centre_eV": -1.97, "lower_mark_eV": -3.7, "upper_mark_eV": -0.6}, "B 2p": {"electrons_per_atom": 2.7, "centre_eV": -3.78, "lower_mark_eV": -5.9, "upper_mark_eV": -1.3}}, "states_at_the_fermi_level_per_eV_per_atom": 0.57, "mean_states_per_eV_per_atom_in_ranges_from_the_fermi_level": {"−1.5 to 0 eV": 1.36, "−0.3 to 0 eV": 0.8, "0 to 0.3 eV": 0.54, "0 to 1.5 eV": 0.69}, "shares_at_the_fermi_level_percent": {"Co 3d": 64, "La 5d": 16, "B 2p": 4, "La 4f": 3, "the rest": 13}, "states_at_the_fermi_level_per_eV_per_atom_of_its_element": {"La 5d": 0.36, "La 4f": 0.069, "Co 3d": 0.63, "B 2p": 0.15}}, "ground_state": {"method": "r²SCAN", "program": "our DFT code", "energy_above_hull_meV_per_atom": 119, "magnetic_order": "ferrimagnetic"}, "notes_on_the_results": {"notes": ["Within 1.5 eV of the Fermi level the density of states, per eV and atom and averaged over about 0.1 eV, is highest (1.74) at the lower end of that range. Within 1.5 eV of the Fermi level it is lowest (0.50) at +0.10 eV.", "The remaining notes are on the crystal's structure and ground state.", "The crystal's relaxation began in space group R-3m with 12 atoms in the primitive cell, and didn't keep that symmetry."]}, "run_times": {"this_property": ["Our DFT code, r²SCAN single point with density of states (12 atoms, 8×8×8 k-mesh, 15×15×15 k-mesh for the density of states, spin-polarised): 2.4 min on 16 vCPUs (AMD EPYC)."]}}